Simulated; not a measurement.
{"formula": "Mg2MnPd6", "space_group": "P4_2/mnm", "property": "relaxed structure and formation energy", "method": {"name": "r²SCAN", "program": "dft", "known_error": "On magnetic metals in our tests, it missed measured formation enthalpies by 0.08 eV per atom and volumes by 2% on average. Its competing phases and elements may have used any of our builds. Put on one zero, their energies agreed within 0.13 meV per atom in nine of ten, but about one magnetic run in fifty ended in another state."}, "notes": ["A learned potential took the relaxation's first steps, and DFT finished it. No distortion of lower symmetry was looked for, except any that an order of spins or orbitals brings, so the crystal may be unstable against one.", "The hull is built from a list of measured and predicted phases of these elements, in the same method. Most of those were relaxed by a learned potential and then loosely by DFT, which in a few left the potential's cell as it was.", "In our tests the cohesive energies of 22 transition metals missed by 0.4 eV per atom on average, and a compound carries its elements' errors in proportion.", "The states at the Fermi level are averaged over about 0.1 eV.", "A label such as Pd1 counts that element's sites, in the structure's order.", "The formation energy is relative to hcp Mg, antiferromagnetic δ-Mn (lower in r²SCAN than its usual form) and fcc Pd (ferromagnetic in r²SCAN, unlike the real metal; the moments lower that metal by about 10 meV per Pd atom).", "Our list of phases has no other structure of this formula, so none was compared.", "r²SCAN can give a metal moments that are too large, or that the real one lacks, and can choose the wrong order."], "caution": "Some of these results are doubtful; see the notes after them.", "values": {"formation_energy_eV_per_atom": -0.522, "energy_above_hull_meV_per_atom": 20, "cohesive_energy_eV_per_atom": 3.99, "band_gap_eV": 0.0, "states_at_fermi_level_per_eV_per_atom": 0.34, "unenhanced_sommerfeld_coefficient_mJ_per_K2_per_mol_of_atoms": 0.79, "density_g_per_cm3": 9.04, "volume_Å3_per_atom": 15.15, "magnetic_order": "ferromagnetic", "kind_of_order_is_decided_in_this_method": false, "net_moment_μB_per_formula_unit": 4.52, "dimensions_of_bonding": 3, "is_polar": false, "nearest_neighbours_Å": {"Mn–Pd": 2.61, "Mg–Pd": 2.67}, "neighbours": {"Mg": "10 Pd at 2.67 to 2.82 Å and 2 Mn at 3.02 Å [cuboctahedron]", "Mn": "8 Pd (4 at 2.61 and 4 at 2.69 Å) and 4 Mg at 3.02 Å [distorted cuboctahedron]", "Pd1": "2 Mn at 2.61 Å, 4 Mg (2 at 2.74 and 2 at 2.82 Å) and 6 Pd (2 at 2.79 and 4 at 2.88 Å)", "Pd2": "3 Mg (1 at 2.67 and 2 at 2.73 Å), 1 Mn at 2.69 Å and 8 Pd at 2.79 to 2.88 Å [cuboctahedron]"}, "lowest_mixture_of_other_formulas": [{"formula": "MgPd2", "space_group": "Pnma", "share_of_atoms": 0.667, "formation_energy_eV_per_atom": -0.587, "structure_is_from": "the Materials Project"}, {"formula": "MnPd2", "space_group": "Pnma", "share_of_atoms": 0.333, "formation_energy_eV_per_atom": -0.454, "structure_is_from": "the Materials Project"}], "energy_above_that_mixture_meV_per_atom": 20}, "structure": {"cell": {"a": 8.151, "c": 4.104}, "sites": [["Mg", "4f", 0.3072, 0.3072, 0], ["Mn", "2a", 0, 0, 0], ["Pd", "4g", 0.3606, 0.6394, 0], ["Pd", "8i", 0.0197, 0.6706, 0]], "relaxed_in": "r²SCAN", "before_relaxation": {"source": "a calculated one from the Alexandria database", "space_group": "P4_2/mnm", "cell": {"a": 8.199, "c": 4.146}, "sites": [["Mg", "4f", 0.3072, 0.3072, 0], ["Mn", "2a", 0, 0, 0], ["Pd", "4g", 0.3621, 0.6379, 0], ["Pd", "8i", 0.0202, 0.6717, 0]]}}, "notes_on_the_results": {"notes": ["The relaxed crystal is itself among the listed phases, one from Alexandria.", "The magnetic order is undecided, since the lowest states are too close to rank with confidence."]}, "run_times": {"relaxation_and_ground_state": ["The learned potential PET-OMat, first guess at the structure, which DFT may not use (18 atoms): 8 s on 4 vCPUs (AMD EPYC).", "r²SCAN single point (18 atoms, 32 k-points, spin-polarised): 35 s on 4 vCPUs (Intel Xeon).", "r²SCAN single point, 8 runs (spin-polarised): from 10 s (18 atoms, 192 k-points, light settings) to 77 s (72 atoms, 40 k-points, light settings) on 16 vCPUs (AMD EPYC), summing to 3.9 min.", "r²SCAN relaxation (18 atoms, 160 k-points, spin-polarised, 6 steps): 18 s on 16 vCPUs (AMD EPYC).", "r²SCAN single point with band energies (18 atoms, 350 k-points, bands at 103 k-points, spin-polarised): 36 s on 16 vCPUs (AMD EPYC).", "Together these used 80 vCPU-minutes."]}}